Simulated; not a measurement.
{"formula": "K2U3SnS8", "space_group": "R3m", "property": "effective masses", "method": {"name": "r²SCAN+rVV10 without spin–orbit coupling or phonons, as the bare bands' conductivity masses, averaged over each edge's carriers at 300 K", "program": "The DFT code and BoltzTraP2 26.3.1"}, "notes": ["A carrier's mass is the harmonic mean over directions.", "The distance to the next band is the least at one k-point, among the states within 0.1 eV of the edge.", "A density-of-states mass is that of one band with both spins which would hold as many carriers.", "The moments are held in their order, which a real crystal may have lost at 300 K. Another order, even of nearly the same energy, can halve or double a heavy mass.", "Values are capped at 50 mₑ. A heavier mass is only rough, and the interpolation's noise can make it far too light.", "In reality an actinide's 5f bands are much changed by spin–orbit coupling and by correlation, which are left out, so the figures for any edge that is made of them are only a rough guide.", "Coordinates of k are in the reciprocal axes of the conventional cell.", "The remaining notes are on the crystal's structure and ground state.", "A partly filled 5f shell has several states in r²SCAN, and a calculation can end in one that is up to 0.1 eV per atom above the lowest, with another gap and another ranking of the magnetic orders.", "The ground state's moments on uranium are the spins alone, without the orbital moments that spin–orbit coupling brings. The real moments on uranium, and their order, may be quite different, or they may vanish.", "r²SCAN puts the filled 5f levels of uranium too high and the empty ones too low, so the real gap may be much wider than r²SCAN's.", "The ground state's two gaps alone don't show whether spin–orbit coupling has inverted the bands.", "r²SCAN+rVV10 can choose the wrong magnetic order, or give one to a crystal that really has none."], "caution": "Some of these results are doubtful; see the notes after them.", "structure": {"cell": {"a": 8.099, "c": 22.779}, "sites": [["K", "3a", 0, 0, 0], ["K", "3a", 0, 0, 0.3646], ["U", "9b", 0.1645, 0.8355, 0.1996], ["Sn", "3a", 0, 0, 0.7529], ["S", "3a", 0, 0, 0.1356], ["S", "3a", 0, 0, 0.5916], ["S", "9b", 0.1628, 0.8372, 0.4672], ["S", "9b", 0.1813, 0.8187, 0.9282]], "relaxed_in": "r²SCAN+rVV10", "starting_structure": "a calculated one from the Alexandria database"}, "values": {"electron_mass_mₑ": 3.3, "electron_masses_by_direction_mₑ": {"in the ab plane": 2.2, "along c": "over 50"}, "electron_density_of_states_mass_mₑ": 5.5, "effective_density_of_conduction_states_at_300_K_per_cm3": 3.2e+20, "conduction_bottom_at": "near k = (0.33, 0.33, 0.27)", "distance_to_the_next_conduction_band_of_its_spin_eV": 0.03, "distance_to_the_conduction_bottom_of_the_other_spin_eV": 0.71, "hole_mass_mₑ": 8.5, "hole_masses_by_direction_mₑ": {"in the ab plane": 5.7, "along c": "over 50"}, "hole_density_of_states_mass_mₑ": 7.0, "effective_density_of_valence_states_at_300_K_per_cm3": 4.6e+20, "valence_top_at": "near k = (0.33, 0.33, 0.27)", "distance_to_the_next_valence_band_of_its_spin_eV": 0.0, "distance_to_the_valence_top_of_the_other_spin_eV": 1.13}, "ground_state": {"method": "r²SCAN+rVV10", "program": "dft", "energy_above_hull_meV_per_atom": 89, "magnetic_order": "ferromagnetic", "kind_of_order_is_decided_in_this_method": false}, "notes_on_the_results": {"notes": ["Electrons, whose edge lies at a point near k = (0.33, 0.33, 0.27): 2.20 mₑ in the ab plane and 910 along c, with a harmonic mean of 3.29. Their density-of-states mass, that of one band with both spins which would hold as many carriers as all their valleys do, is 5.50 mₑ. At the edge's own wavevector, the next band of its spin lies 0.20 eV higher. Among the states within 0.1 eV of the edge, that vertical distance falls to about 0.03 eV. The other spin's edge lies about 0.71 eV higher.", "Holes, whose edge lies at a point near k = (0.33, 0.33, 0.27): 5.67 mₑ in the ab plane and 10000 along c, with a harmonic mean of 8.50. Their density-of-states mass, that of one band with both spins which would hold as many carriers as all their valleys do, is 6.95 mₑ. At the edge's own wavevector, the next band of its spin lies 0.26 eV lower. Among the states within 0.1 eV of the edge, that vertical distance falls to zero. The other spin's edge lies about 1.13 eV lower.", "HSE06 puts the conduction bottom at zone-boundary point k = (0, 0, 1.5), so the electrons' masses may differ from these.", "HSE06 puts the valence top at Γ, so the holes' masses may differ from these.", "The gap of these bands, 0.38 eV, is well under HSE06's, 2.19, so their edges may be other states than the real ones, or have other shapes.", "The remaining notes are on the crystal's structure and ground state.", "The magnetic order is undecided, since the lowest states are too close to rank with confidence."], "on_the_method": {"known_error": "We have no test on magnets or on bands as narrow as its electrons' and holes', whose masses depend strongly on the functional, and whose real carriers often hop as small polarons."}}, "run_times": {"this_property": ["r²SCAN+rVV10 single point with band energies, 6 runs (14 atoms, 98 k-points, spin-polarised): from 38 s (bands at 2 k-points) to 2.9 min (bands at 320 k-points) on 16 vCPUs (Intel Xeon), summing to 10 min.", "BoltzTraP2, band interpolation and Boltzmann transport (14 atoms, 10 bands, 364 irreducible k-points): 5 s on 4 vCPUs (AMD EPYC).", "Together these used 2.8 vCPU-hours."]}}